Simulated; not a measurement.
{"formula": "GdRu2B2", "space_group": "Fddd", "property": "magnetic ground state among collinear orders", "method": {"name": "r²SCAN", "program": "dft", "known_error": "On compounds whose moments are Gd's in our tests, it told rightly whether a magnet has a net moment or is an antiferromagnet in 74 of 88, and gave a net moment to 14 of the 68 antiferromagnets. Its competing phases and elements may have used one too. Put on one zero, their energies agreed within 0.13 meV per atom in nine of ten, but about one magnetic run in fifty ended in another state."}, "notes": ["The moments are spins alone, and a site's is that within a sphere whose radius is about 0.4 of its atom's shortest bond.", "The polarisation is averaged over about 0.1 eV.", "r²SCAN can choose the wrong magnetic order in a metal."], "caution": "Some of these results are doubtful; see the notes after them.", "values": {"magnetic_order": "ferromagnetic", "kind_of_order_is_decided_in_this_method": false, "net_moment_μB_per_formula_unit": 7.02, "magnetisation_T": 1.14, "site_moments_μB": {"Gd": 7.01, "Ru": -0.05}, "spin_polarisation_at_fermi_level_percent": 10, "list_of_orders": [{"order": "parallel spins", "energy_meV_per_magnetic_atom": 0}, {"order": "spins opposed in half of the Gd–Gd pairs at 3.70 Å, none at 5.56 Å and all at 5.90 Å", "energy_meV_per_magnetic_atom": 0.6}, {"order": "spins opposed in 1/4 of the Gd–Gd pairs at 3.70 Å, half at 5.56 Å and half at 5.90 Å", "energy_meV_per_magnetic_atom": 1.4}, {"order": "spins opposed in 3/4 of the Gd–Gd pairs at 3.70 Å, half at 5.56 Å and half at 5.90 Å", "energy_meV_per_magnetic_atom": 1.6}, {"order": "spins opposed in all of the Gd–Gd pairs at 3.70 Å, none at 5.56 Å and none at 5.90 Å", "energy_meV_per_magnetic_atom": 2.1}]}, "structure": {"origin_choice": 2, "cell": {"a": 6.58, "b": 8.953, "c": 9.785}, "sites": [["Gd", "8a", 0.125, 0.125, 0.125], ["Ru", "16g", 0.125, 0.125, 0.487], ["B", "16f", 0.125, 0.4382, 0.125]], "relaxed_in": "r²SCAN", "starting_structure": "a calculated one from the Materials Project"}, "ground_state": {"method": "r²SCAN", "program": "dft", "energy_above_hull_meV_per_atom": 0}, "notes_on_the_results": {"notes": ["By their coarse meshes of k-points, the list's energies can be several meV off.", "The magnetic order is undecided, since the lowest states are too close to rank with confidence. One of them has opposed spins and no net moment, and the values are for another.", "This is the lowest state found from seven collinear starts. The list's distances and energies, per Gd, are from rougher runs with fewer k-points, on the structure relaxed from parallel spins. With the full k-points, and relaxed only where that promised a gain, the best other state lies 0.4 meV per Gd higher. The list leaves out further states, from +1.7 up."]}}